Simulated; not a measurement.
{"property": "migration barrier of a dopant or an impurity", "host": "ZnSe", "host_structure": "zinc-blende", "guest": "Mn", "defect": "interstitial Mn", "charge": 1, "unpaired_electrons": 4, "choice_of_charge": "A rough first look in r²SCAN tried the charges +3, +2, +1 and 0, and set aside +3, for which it had no lowest form that held its carriers. This one was taken as the lowest of the rest over part of the gap. It needn't be the stable one at a given Fermi level.", "definition": "The highest point of the lowest path that was found on which the guest can travel without end in at least one direction, counted from the defect's lowest form (a form is a relaxed local minimum), at a fixed charge and spin. As for diffusion in equilibrium, the path needn't pass through that form, though a guest that starts there has to get out of it first. The guest may take a host atom's site while that atom stays beside it (within 3.3 Å for the lowest form, unless the path has a lower one, and about 4.7 Å on the way, or 0.3 Å more in the larger cell). It leaves out the energy to form the defect, and any trapping at others.", "method": "Plane-wave PAW DFT in our DFT code, on the host's r²SCAN lattice, with the supercell fixed and all atoms free. Forms were relaxed from many starts and joined by climbing-image elastic bands, in r²SCAN at 420 eV, in 64 sites with 2×2×2 k-points. The search then went on from its low forms and hops in 128 sites with one mean-value k-point. In all it took 112 relaxations and 56 bands in r²SCAN. r²SCAN's barrier is from single points on the deciding structures, at 520 eV with 2×2×2 k-points. HSE06's adds to each of those the change from r²SCAN to HSE06 in the 64-site cell, where both relaxed the forms and the bands. HSE06 had no search of its own. The number of unpaired electrons was held, and a path on which it changes could be lower. A charged cell has a uniform background, and no correction, which would nearly cancel in a barrier. There is no zero-point, thermal, spin–orbit or added dispersion term.", "known_errors": "Against measured barriers of interstitials, r²SCAN missed 13 in covalent semiconductors, mostly silicon, by 0.11 eV on average (at worst 0.75 too low); 5 of H, Li and He in TiO₂, SnO₂ and In₂O₃ by 0.42 eV on average (at worst 1.15 too low); and 10 loosely measured ones, most in nitrides, by 0.43 eV on average (at worst 1.15 too low). HSE06 did about as well. None was of a halogen or in HfO₂, ZrO₂ or Al₂O₃, and a measured barrier can include trapping or be along a harder direction. The search can miss a lower form or path. A second one, with other random starts and twice the effort, moved 3 of 97 barriers by over 0.1 eV. VASP, on the same structures, came within 0.02 eV of 18 r²SCAN barriers of closed-shell defects in hosts with a gap, on average, and 0.11 at worst.", "migration_barrier_eV": {"r2SCAN": 0.37, "HSE06": 0.42}, "r2SCAN_barrier_is_for_travel": "in all three dimensions", "directions": {"about": "These are r²SCAN's as relaxed, and those by extent count from form A. Directions and planes are in the conventional cell, and stand for their equivalents, which together may span more dimensions than one path does. All but the lowest had a lighter search, and so are upper bounds.", "r2SCAN_barriers_by_extent_of_travel_eV": {"in all three dimensions": 0.37}, "if_it_never_rests_on_a_host_site": {"r2SCAN_barrier_eV": 0.32, "from_a_form_whose_r2SCAN_energy_is_eV": 0.06, "which_is": "Mn between the sites. Nearest to the guest are 2 Se at 2.42 to 2.43 Å, 1 Zn at 2.43 Å and 2 Se at 2.73 Å."}}, "path": {"about": "Structures and energies here are r²SCAN's as relaxed, before the final single points, and energies count from form A. A letter stands for all of a form's copies by symmetry, and a hop may be taken either way. Up to five of the lowest forms are listed, with those on the path. Other atoms than those named may lie well off their sites.", "forms": {"A": {"r2SCAN_energy_eV": 0.0, "is": "Mn on a site of Zn, with a displaced Zn atom 2.5 Å from it. Nearest to the guest are 1 Zn at 2.49 Å and 4 Se at 2.53 to 2.55 Å."}, "B": {"r2SCAN_energy_eV": 0.06, "is": "Mn between the sites. Nearest to the guest are 2 Se at 2.42 to 2.43 Å, 1 Zn at 2.43 Å and 2 Se at 2.73 Å."}, "C": {"r2SCAN_energy_eV": 0.2, "is": "Mn between the sites. Nearest to the guest are 1 Zn at 2.34 Å, 3 Se at 2.59 Å and 3 Zn at 2.87 to 2.88 Å."}, "D": {"r2SCAN_energy_eV": 0.2, "is": "Mn on a site of Zn, with a displaced Zn atom 2.5 Å from it. Nearest to the guest are 1 Zn at 2.50 Å and 4 Se at 2.54 to 2.55 Å."}}, "hops": [{"hop": 1, "between": ["C", "B"], "largest_moves": "Mn by 2.0 Å", "r2SCAN_energies_along_it_eV": [0.2, 0.26, 0.37, 0.22, 0.05], "is_the_highest": true}, {"hop": 2, "between": ["C", "C"], "largest_moves": "Mn by 1.0 Å", "r2SCAN_energies_along_it_eV": [0.2, 0.23, 0.28, 0.21, 0.18]}], "a_sequence_of_hops_that_repeats": [1, 2, 1], "at_the_highest_saddle": "Nearest to the guest are 1 Zn at 2.36 Å, 2 Se at 2.42 to 2.43 Å, 1 Se at 2.74 Å and 2 Zn at 2.80 Å.", "r2SCAN_top_of_the_lowest_path_found_that_passes_through_A_as_relaxed_eV": 0.57}, "r2SCAN_as_relaxed_by_sites_in_the_supercell_eV": {"64": 0.38, "128": 0.37, "64, for the larger cell's form and saddle": 0.38}, "structures": {"about": "The cells are the host's r²SCAN ones. The atoms are those within 4.5 Å of the guest, in Å from it, as r²SCAN relaxed them. The saddle needn't lie beside the lowest form.", "space_group": "F-43m (216)", "conventional_cell_ang": [[5.666, 0.0, 0.0], [0.0, 5.666, 0.0], [0.0, 0.0, 5.666]], "supercell_ang": [[0.0, 11.332, 11.332], [11.332, 0.0, 11.332], [11.332, 11.332, 0.0]], "lowest_form": ["Mn 0.00 0.00 0.00", "Zn -1.43 -1.44 -1.44", "Se -1.37 1.63 -1.37", "Se -1.37 -1.37 1.63", "Se 1.62 -1.37 -1.37", "Se 1.47 1.47 1.47", "Zn -2.84 0.32 -2.83", "Zn -2.84 -2.83 0.32", "Zn 0.32 -2.84 -2.84", "Zn 2.99 0.13 -2.76", "Zn 3.00 -2.76 0.13", "Zn 0.12 -2.76 3.00", "Zn 0.12 3.00 -2.76", "Zn -2.76 3.00 0.13", "Zn -2.76 0.13 3.00", "Zn 2.90 0.10 2.91", "Zn 2.90 2.91 0.10", "Zn 0.10 2.91 2.90"], "highest_saddle": ["Mn 0.00 0.00 0.00", "Zn 0.79 -0.81 -2.07", "Se 2.22 0.97 -0.15", "Se -0.97 -2.22 -0.15", "Se -0.77 0.77 2.52", "Zn 0.73 2.40 1.25", "Zn -2.40 -0.73 1.25", "Se -0.78 0.77 -3.16", "Zn -2.18 2.17 -1.69", "Se -0.76 3.61 -0.27", "Se -3.61 0.76 -0.27", "Zn 3.53 -0.64 1.19", "Zn 0.64 -3.53 1.18", "Se 2.05 -2.05 2.54", "Zn 0.65 -0.65 3.98"]}, "warnings_in_any_run_including_those_set_aside": {"cutoff_below_recommended": "The cutoff of 420 eV is below the recommended 500 eV.", "changed_orbitals": "An atom's p, d or f electrons moved to other orbitals or atoms between two SCF runs.", "unstable_start": "The SCF energy dropped by 0.331 eV from the starting state, which is more than expected.", "neb_electronic_states": "The barrier may be based on energies from two different electronic states.", "neb_end_point": "The first end point is at least 0.006 eV higher than another geometry on the same side of the energy maximum, so the barrier from this end point is underestimated."}, "run_times": ["a first look at one charge, with several r²SCAN relaxations side by side, in our DFT code (65 atoms): 3,240 s on 16 vCPUs (AMD EPYC).", "a stretch of the search, which is many r²SCAN relaxations and elastic bands, in our DFT code, 7 runs (65 to 129 atoms): 1,832 to 6,699 s each on 32 vCPUs (AMD EPYC).", "r²SCAN single point, in our DFT code, 4 runs (65 atoms): 74 to 351 s each on 16 vCPUs (AMD EPYC).", "r²SCAN single point, at the higher cutoff and on the finer mesh, in our DFT code, 5 runs (129 atoms): 343 to 453 s each on 16 vCPUs (AMD EPYC).", "relaxations in r²SCAN and then in HSE06, in our DFT code, 3 runs (65 atoms): 812 to 1,247 s each on 16 vCPUs (AMD EPYC).", "elastic bands in r²SCAN and then in HSE06, with their ends' relaxations, in our DFT code, 3 runs (65 atoms): 1,694 to 3,147 s each on 32 vCPUs (AMD EPYC, Intel Xeon).", "HSE06 single point, in our DFT code (65 atoms): 812 s on 16 vCPUs (AMD EPYC)."]}